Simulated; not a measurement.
{"formula": "YBi(PO4)2", "space_group": "I-4m2", "property": "lattice thermal conductivity", "of": {"temperature_K": 600}, "method": {"name": "the phonons' Boltzmann equation with three-phonon, four-phonon and isotope scattering, and wave-like tunnelling between branches, on forces from r²SCAN", "program": "The DFT code, phono3py 4.13 and FourPhonon 1.3, with our own scripts for the force constants", "known_error": "In our test of r²SCAN near 300 K on 44 crystals that are bonded in three dimensions, it lay typically 13% above single crystals' measured values and 50% above polycrystals', and one in ten was off by a factor of 2."}, "notes": ["The crystal is taken as perfectly ordered, and any mixing of its elements on one kind of site, as in a solid solution, would usually lower the conductivity, and greatly if their masses differ widely.", "The conductivity is a mean over directions, for the perfect lattice as it is at 0 K, whether or not that survives to this temperature.", "The force constants were fitted to the forces in 118 randomly displaced supercells, with Born charges found by perturbation theory with r²SCAN.", "The strongest bonds set the cubic forces' share, which says little of a loosely held atom.", "The carriers' medians are weighted by the heat that each mode carries, and that of the free path needn't be the product of the other two. These medians follow whichever modes still carry the heat, so more scattering can raise them.", "Branches are counted from the lowest at each wavevector.", "The phonons' mesh has 686 wavevectors, and a listed mode's share of the heat is that of all its equivalent wavevectors together. The modes nearest Γ also stand for the longer waves that the mesh misses, so their shares, and those of the lowest frequencies, depend on the mesh.", "Tunnelling between branches is in the conductivity, and is left out of the shares of the heat and of the medians.", "An element's sites are numbered in the order in which the structure lists them.", "Wavevectors q are in the reciprocal axes of the conventional cell.", "The vibrations are calculated without spin–orbit coupling, which can shift them with such heavy atoms.", "The remaining notes are on the crystal's structure and ground state.", "With spin–orbit coupling a gap in r²SCAN is usually too narrow, so it needn't be nearer the real one than the gap without."], "structure": {"cell": {"a": 7.015, "c": 6.11}, "sites": [["Y", "2a", 0, 0, 0], ["Bi", "2c", 0, 0.5, 0.25], ["P", "2b", 0, 0, 0.5], ["P", "2d", 0, 0.5, 0.75], ["O", "8i", 0.1696, 0, 0.6606], ["O", "8i", 0.3247, 0, 0.0966]], "relaxed_in": "r²SCAN", "starting_structure": "a calculated one, made by putting other elements into a structure from the Materials Project or the Crystallography Open Database and relaxing it with the learned potential PET-OMat"}, "values": {"conductivity_W_per_m_K": 3.7, "conductivity_by_axis_W_per_m_K": {"a": 3.1, "b": 3.1, "c": 4.8}, "isotopically_pure_conductivity_W_per_m_K": 3.7, "conductivity_in_100_nm_grains_W_per_m_K": 3.0, "conductivity_by_axis_within_one_100_nm_grain_W_per_m_K": {"a": 2.5, "b": 2.5, "c": 3.9}, "frequency_below_which_heat_is_carried_in_100_nm_grains_cm-1": {"50%": 74, "90%": 372}, "percent_of_heat_by_the_lowest_three_branches_in_100_nm_grains": 66, "lattice_thermal_diffusivity_mm2_per_s": 1.3, "isochoric_heat_capacity_MJ_per_m3_K": 2.89, "heat_carriers": {"median_free_path_nm": 15, "median_speed_km_per_s": 3.0, "median_lifetime_ps": 4.7, "percent_of_heat_capacity_that_carries_half_the_heat": 1.1}, "frequency_below_which_heat_is_carried_cm-1": {"50%": 63, "90%": 298}, "percent_of_heat_by_frequency_cm-1": {"0 to 100": 71, "100 to 200": 14, "200 to 300": 5, "300 to 400": 2, "400 to 500": 1, "500 to 600": 2, "over 600": 5}, "percent_of_heat_by_branch": {"1": 33, "2": 21, "3": 19, "4": 2, "5": 1, "6": 2, "7 to 36": 22}, "modes_that_carry_the_most_heat": [{"branch": 2, "at": "q = (1/7, 0, 0)", "equivalent_wavevectors": 4, "frequency_cm-1": 22, "speed_km_per_s": 3.3, "lifetime_ps": 46, "percent_of_heat": 4.2}, {"branch": 3, "at": "q = (1/7, 0, 1/7)", "equivalent_wavevectors": 8, "frequency_cm-1": 70, "speed_km_per_s": 6.5, "lifetime_ps": 5.6, "percent_of_heat": 3.9}, {"branch": 1, "at": "q = (1/7, 0, 1/7)", "equivalent_wavevectors": 8, "frequency_cm-1": 26, "speed_km_per_s": 2.8, "lifetime_ps": 27, "percent_of_heat": 3.5}, {"branch": 3, "at": "q = (0, 0, 1/7)", "equivalent_wavevectors": 2, "frequency_cm-1": 62, "speed_km_per_s": 7.5, "lifetime_ps": 9.7, "percent_of_heat": 2.9}, {"branch": 3, "at": "q = (1/7, 0, 0)", "equivalent_wavevectors": 4, "frequency_cm-1": 44, "speed_km_per_s": 6.2, "lifetime_ps": 8.2, "percent_of_heat": 2.7}, {"branch": 3, "at": "q = (1/7, 1/7, 1/7)", "equivalent_wavevectors": 8, "frequency_cm-1": 76, "speed_km_per_s": 5.9, "lifetime_ps": 4.9, "percent_of_heat": 2.4}, {"branch": 2, "at": "q = (1/7, 0, 1/7)", "equivalent_wavevectors": 8, "frequency_cm-1": 42, "speed_km_per_s": 3.9, "lifetime_ps": 8.9, "percent_of_heat": 2.2}, {"branch": 1, "at": "q = (2/7, 1/7, 1/7)", "equivalent_wavevectors": 16, "frequency_cm-1": 48, "speed_km_per_s": 3.6, "lifetime_ps": 6.9, "percent_of_heat": 2.2}], "heat_capacity_weighted_anharmonic_linewidth_percent_of_frequency": 3.0, "cubic_forces_at_classical_thermal_displacements_percent_of_harmonic": 18, "four_phonon_percent_of_heat_carrying_phonons_scattering": 13, "tunnelling_percent_of_conductivity": 12}, "ground_state": {"method": "r²SCAN", "program": "dft", "energy_above_hull_meV_per_atom": 22, "magnetic_order": "none"}, "notes_on_the_results": {"notes": ["The conductivity would be 18% higher without four-phonon scattering, and unchanged in the relaxation-time approximation.", "Our own correction for the longest sound waves, which phono3py's mesh samples poorly, gives 11% of the conductivity.", "The grains' walls are taken to scatter every phonon. The conductivity in grains includes 0.43 W/(m K) of tunnelling, which was calculated again with the walls' scattering added to the modes' widths. The values by axis within one grain include tunnelling.", "Tunnelling isn't calculated again for the mean values without four-phonon scattering and with one isotope of each element, but is held at 0.43 W/(m K).", "By the fitted force constants, the lowest optical mode at Γ is 100 cm⁻¹, moving the atoms mostly perpendicular to c, with 100% of its kinetic energy on O (61% on O1 and 39% on O2); and the lowest mode of the waves that double the cell, at the zone-boundary point q = (0, 0, 1), is 47 cm⁻¹, moving the atoms mostly perpendicular to c, with 52% of its kinetic energy on Bi, 20% on O (13% on O1) and 17% on Y. A mode can be low because its atoms are heavy, so these shares needn't show which atom is held most loosely.", "A separate calculation of its harmonic spectrum, by frozen waves, found no imaginary mode at its own wavevectors.", "The remaining notes are on the crystal's structure and ground state.", "Without spin–orbit coupling, a wide gap in r²SCAN of an oxide of Bi is typically within about 10% of the measured edge of absorption."]}, "run_times": {"this_property": ["Drawing of randomly displaced supercells: 2 s on 4 vCPUs (AMD EPYC).", "r²SCAN single point, 62 runs: from 12 s (36 atoms, 2×2×2 k-mesh) to 28 s (48 atoms, 9 k-points) on 4 vCPUs (AMD EPYC), summing to 20 min.", "r²SCAN single point, 60 runs: from 8 s to 13 s (both of those: 60 atoms, 2×2×2 k-mesh) on 16 vCPUs (AMD EPYC), summing to 11 min.", "r²SCAN DFPT permittivity and Born charges with their ground state (12 atoms, 4×4×4 k-mesh, further k-points of its own for the field's response): 25 s on 4 vCPUs (AMD EPYC).", "phono3py and FourPhonon, phonon Boltzmann transport with three-phonon scattering and randomly sampled four-phonon processes, after a fit of force constants to given forces (12 atoms, 686 three-phonon q-points): 3.4 min on 16 vCPUs (AMD EPYC).", "Together these used 5.2 vCPU-hours."]}}